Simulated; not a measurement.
{"series": "Loss of OiPr from Zr(OiPr)ₙ(NMe2)₄₋ₙ as a radical, in the gas", "what_changes": "the number of OiPr ligands, n", "about": "These values are gathered from the members' own records, and the series may have further members that aren't given here. A pair of members is compared in the methods that have both. The methods disagree on it if two put it in opposite orders, each by more than any stated margin, and it's otherwise too close to tell if one is within that margin. Signs are counted likewise. A percentage is null where the mean size is within the margin. Agreement between methods doesn't show that they're right.", "quantities": [{"quantity": "the reaction's enthalpy at 298 K, in kJ/mol", "methods_and_checks": ["Single points, in Gaussian bases, on PBE0-D3(BJ) structures, with shared vibrational and spin–orbit terms. CCSD(T) is in a triple-zeta basis, with MP2's correction to quadruple zeta. A member may never have been made. The check that follows covers only the members that are marked as within it. On 30 measured transition metals' bond enthalpies (nearly all to F, Cl or methyl, and none of them to Zr or Hf), ωB97M-V is off by a mean of 18 kJ/mol (4.8%), and passes the marks that were set beforehand."], "members": [{"member": "Zr(NMe2)3(OiPr)", "ωB97M-V": 492.2, "PBE0-D3(BJ)": 469.4, "r²SCAN-D4": 464.5, "ωB97M(2)": 494.8, "CCSD(T)": 496.7}, {"member": "Zr(NMe2)2(OiPr)2", "ωB97M-V": 487.1, "PBE0-D3(BJ)": 466.1, "r²SCAN-D4": 461.1, "ωB97M(2)": 489.2, "CCSD(T)": 492.1}, {"member": "Zr(NMe2)(OiPr)3", "ωB97M-V": 479.1, "PBE0-D3(BJ)": 461.2, "r²SCAN-D4": 454.7, "ωB97M(2)": 480.4, "CCSD(T)": 484.7}, {"member": "Zr(OiPr)4", "ωB97M-V": 479.3, "PBE0-D3(BJ)": 462.1, "r²SCAN-D4": 455.3, "ωB97M(2)": 481.0}], "agreement": {"margin": 4.0, "all methods": {"on_each_member's_sign": {"agree": 4, "disagree": 0}, "on_each_pair's_order": {"agree": 3, "disagree": 0, "too_close_to_tell": 3}}, "PBE0-D3(BJ) against ωB97M-V": {"on_each_member's_sign": {"agree": 4, "disagree": 0}, "on_each_pair's_order": {"agree": 3, "disagree": 0, "too_close_to_tell": 3}, "mean_difference": -19.7, "mean_absolute_difference_as_percent_of_the_mean_size": 4.1, "mean_absolute_difference_in_changes_between_members_as_percent_of_their_mean_size": 42.3}, "r²SCAN-D4 against ωB97M-V": {"on_each_member's_sign": {"agree": 4, "disagree": 0}, "on_each_pair's_order": {"agree": 4, "disagree": 0, "too_close_to_tell": 2}, "mean_difference": -25.5, "mean_absolute_difference_as_percent_of_the_mean_size": 5.3, "mean_absolute_difference_in_changes_between_members_as_percent_of_their_mean_size": 27.0}, "ωB97M(2) against ωB97M-V": {"on_each_member's_sign": {"agree": 4, "disagree": 0}, "on_each_pair's_order": {"agree": 5, "disagree": 0, "too_close_to_tell": 1}, "mean_difference": 1.92, "mean_absolute_difference_as_percent_of_the_mean_size": 0.4, "mean_absolute_difference_in_changes_between_members_as_percent_of_their_mean_size": 9.1}, "CCSD(T) against ωB97M-V": {"on_each_member's_sign": {"agree": 3, "disagree": 0}, "on_each_pair's_order": {"agree": 3, "disagree": 0}, "mean_difference": 5.03, "mean_absolute_difference_as_percent_of_the_mean_size": 1.0, "mean_absolute_difference_in_changes_between_members_as_percent_of_their_mean_size": 8.4}}}, {"quantity": "the length of the bond that breaks, in Å", "methods_and_checks": ["Relaxed in PBE0-D3(BJ), in the DFT code. On 33 measured gas-phase bond lengths, PBE0-D3(BJ) is off by a mean of 0.009 Å (0.5%), and passes the marks that were set beforehand."], "members": [{"member": "Zr(NMe2)3(OiPr)", "PBE0-D3(BJ)": 1.945}, {"member": "Zr(NMe2)2(OiPr)2", "PBE0-D3(BJ)": 1.938}, {"member": "Zr(NMe2)(OiPr)3", "PBE0-D3(BJ)": 1.939}, {"member": "Zr(OiPr)4", "PBE0-D3(BJ)": 1.928}]}]}